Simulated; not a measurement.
{"material": "AlN with Mg on 16.7% of the cation sites and Si on 16.7% of the cation sites, as a (0001) film at 0% biaxial strain", "series": ["AlN with 8 Mg on cation sites and 8 X on cation sites, in a cell of 48 formula units, as a film at 0% strain: the element X changes", "AlN with n Mg on cation sites and n Si on cation sites, in a cell of 48 formula units, as a film at 0% strain: the number n changes", "AlN with 8 X on cation sites and 8 Si on cation sites, in a cell of 48 formula units, as a film at 0% strain: the element X changes", "AlN with 8 Mg on cation sites and 8 Si on cation sites, in a cell of 48 formula units, as a film: the strain changes"], "method": "Plane-wave PAW DFT in our DFT code, with static nuclei, in a neutral periodic cell of 48 formula units, Al32Mg8Si8N48. Structures were searched with the learned potential PET-MAD, which also proposed the steps, and relaxed on r²SCAN+rVV10's forces at the k-point (¼, ¼, ¼). Values in r²SCAN, PBEsol and LDA are each relaxed again in that functional, on its own lattice, and HSE06's are single points on the r²SCAN+rVV10 structures. Energies, gaps and charges are taken on four k-points that include Γ, after a search for lower electronic states, which also tries spin in the main method, and in the others if the gap is narrow. A gap is between the last filled and the first empty level there, a defect's included. The smooth cutoff is centred at 570 eV, or 510 eV in HSE06. The film is a bulk cell with no surfaces, whose plane is held at this strain from the same composition's stress-free wurtzite phase (positive is tensile). Its height is free. The cations are in one fixed quasi-random arrangement. Coordinations are Hoppe's effective ones, with their weighted bond lengths. The layered structure is the wurtzite's own cell, relaxed with each column's mean buckling held at zero, so it needn't be a minimum. Two cells' levels are lined up by the mean electrostatic potential at their N atoms. There is no vibrational, surface or interface energy.", "known_errors": ["The checks against measurements give mean differences, for r²SCAN+rVV10 unless another method is named. Our marks were set beforehand. A value's is in brackets, and changes between compositions or stresses have to be within 50% of their size, with 80% going the right way.", "The lattice constant a, against AlScN and GaScN films: 0.8% off on 13 values (mark 1%); the changes are 31% off; 9 of 9 go the right way. This met our marks.", "The ratio c/a, against AlScN, AlBN, GaScN and ZnMgO films: 0.9% off on 20 values (mark 1.5%); the changes are 33% off; 12 of 12 go the right way. This met our marks.", "The HSE06 gap, against AlScN, AlBN, AlYN and ZnMgO films: 12% off on 13 values (mark 10%); the changes are 39% off; 7 of 8 go the right way. This missed our marks.", "The dopant's share past which rock salt is lower than wurtzite, against where it first appears in films: 33% off on 4 values (mark 25%). This missed our marks. It's 49% against 35 to 40% in AlScN, 37% against 58% in ZnMgO, and 19% against 30% in AlCrN.", "Other dopants weren't checked, nor the effects of vacancies or strain.", "VASP's r²SCAN+rVV10 differs by 1% on 7 energies (of 339 meV per formula unit on average).", "In undoped crystals, on 33 energies (of 350 meV per formula unit on average), the differences from the RPA are 3% for r²SCAN+rVV10, 5% for r²SCAN, 9% for PBEsol, 6% for LDA and 4% for HSE06.", "A doped cell's stress-free phases are searched twice, the second time harder. So a lower form may remain.", "Another quasi-random arrangement of the dopants changed 36 energies between phases by 5% on average, and 27 meV per formula unit at most."], "energy_over_the_wurtzite_phase_meV_per_formula_unit": {"layered hexagonal (held flat)": {"r²SCAN+rVV10": 433.7, "r²SCAN": 438.9, "PBEsol": 395.4, "LDA": 401.0, "HSE06": 432.4, "methods_agree_on_the_sign": "yes"}}, "lowest_of_these": {"r²SCAN+rVV10": "wurtzite", "r²SCAN": "wurtzite", "PBEsol": "wurtzite", "LDA": "wurtzite", "HSE06": "wurtzite"}, "changes": {"from": "AlN with Mg on 16.7% of the cation sites and Si on 16.7% of the cation sites, stress-free", "the layered hexagonal (held flat) phase's energy over the wurtzite phase's, in meV per formula unit": {"r²SCAN+rVV10": 191.8, "r²SCAN": 186.5, "PBEsol": 191.5, "LDA": 202.4, "HSE06": 192.0, "methods_agree_on_the_sign": "yes"}, "the wurtzite phase's gap, in eV": {"r²SCAN+rVV10": 0.0, "r²SCAN": -0.01, "PBEsol": 0.0, "LDA": 0.0, "HSE06": 0.01, "methods_agree_on_the_sign": "too close to tell"}, "the wurtzite phase's last filled and first empty levels, in eV": {"HSE06": [0.0, 0.0]}}, "phases": {"wurtzite": {"search": "PET-MAD relaxed 17 starts, of which 17 kept this phase, and r²SCAN+rVV10 refined 1.", "r²SCAN+rVV10": {"a_A": 3.116, "c_A": 4.983, "c_over_a": 1.599, "mean_u": 0.3819, "least_and_most_buckling_of_a_column_A": [0.43, 0.71], "volume_per_cation_site_A3": 20.95, "by_element": {"Al": {"coordination": 3.9, "bond_A": 1.884, "bader_charge_e": 2.5}, "Mg": {"coordination": 3.9, "bond_A": 2.029, "bader_charge_e": 1.7}, "Si": {"coordination": 3.9, "bond_A": 1.769, "bader_charge_e": 3.15}, "N": {"coordination": 3.7, "bond_A": 1.87, "bader_charge_e": -2.47}}, "mean_stress_in_the_plane_GPa": 0.0}, "r²SCAN": {"a_A": 3.12, "c_A": 4.99}, "PBEsol": {"a_A": 3.126, "c_A": 4.994}, "LDA": {"a_A": 3.1, "c_A": 4.954}, "gap_eV": {"r²SCAN+rVV10": 3.49, "r²SCAN": 3.49, "PBEsol": 2.83, "LDA": 3.07, "HSE06": 4.3}}, "layered hexagonal (held flat)": {"r²SCAN+rVV10": {"a_A": 3.116, "c_A": 4.445, "c_over_a": 1.426, "mean_u": 0.5, "least_and_most_buckling_of_a_column_A": [0.0, 0.0], "volume_per_cation_site_A3": 18.69, "by_element": {"Al": {"coordination": 3.5, "bond_A": 1.826, "bader_charge_e": 2.52}, "Mg": {"coordination": 4.1, "bond_A": 1.966, "bader_charge_e": 1.7}, "Si": {"coordination": 3.4, "bond_A": 1.718, "bader_charge_e": 3.17}, "N": {"coordination": 3.4, "bond_A": 1.813, "bader_charge_e": -2.5}}, "mean_stress_in_the_plane_GPa": -30.1}, "r²SCAN": {"a_A": 3.12, "c_A": 4.467}, "PBEsol": {"a_A": 3.126, "c_A": 4.432}, "LDA": {"a_A": 3.1, "c_A": 4.38}, "gap_eV": {"r²SCAN+rVV10": 3.58, "r²SCAN": 3.57, "PBEsol": 2.93, "LDA": 3.13, "HSE06": 4.31}, "last_filled_and_first_empty_levels'_shifts_from_the_wurtzite_phase_eV": {"HSE06": [0.71, 0.72]}}}, "r²SCAN+rVV10_structure_of_the_wurtzite_phase": {"cell_A": [[9.349, 0.0, 0.0], [0.0, 10.795, 0.0], [0.0, 0.0, 9.966]], "fractional_positions": {"Al": "0.9978 0.9952 0.9993; 0.1695 0.2480 0.0023; 0.0029 0.1640 0.2498; 0.0005 0.9980 0.5013; 0.1691 0.2508 0.5030; 0.0014 0.1661 0.7494; 0.1645 0.4163 0.7450; 0.9940 0.6668 0.2493; 0.1681 0.9171 0.2491; 0.0034 0.5005 0.5039; 0.9991 0.6663 0.7480; 0.1645 0.9129 0.7491; 0.3310 0.1635 0.2484; 0.4976 0.4190 0.2503; 0.4978 0.2497 0.5020; 0.3319 0.5019 0.0040; 0.5000 0.7461 0.9959; 0.5035 0.9212 0.2527; 0.5052 0.7541 0.5008; 0.5024 0.9128 0.7528; 0.8367 0.2520 0.9973; 0.6659 0.1681 0.2504; 0.6658 0.0022 0.5016; 0.8349 0.2470 0.5012; 0.6640 0.1704 0.7483; 0.8355 0.4171 0.7468; 0.6676 0.4988 0.9994; 0.8285 0.9193 0.2544; 0.6659 0.5002 0.5020; 0.8330 0.7538 0.5035; 0.6684 0.6659 0.7498; 0.8341 0.9206 0.7515", "Mg": "0.1660 0.4134 0.2481; 0.3356 0.9975 0.9908; 0.3347 0.9989 0.5023; 0.3369 0.1655 0.7486; 0.5020 0.4168 0.7485; 0.3349 0.6722 0.7457; 0.6654 0.0040 0.9955; 0.8273 0.7530 0.9947", "Si": "0.0012 0.4994 0.9998; 0.1698 0.7436 0.9997; 0.1577 0.7502 0.4998; 0.4990 0.2563 0.0034; 0.3351 0.6634 0.2502; 0.3271 0.4964 0.5050; 0.8342 0.4177 0.2498; 0.6688 0.6658 0.2559", "N": "0.9982 0.9955 0.1921; 0.1645 0.2396 0.1873; 0.0013 0.1658 0.4392; 0.1718 0.4238 0.4497; 0.0025 0.0013 0.6889; 0.1554 0.2555 0.6896; 0.0026 0.1658 0.9423; 0.1578 0.4218 0.9486; 0.9800 0.5021 0.1801; 0.1747 0.7400 0.1857; 0.0056 0.6668 0.4392; 0.1545 0.8972 0.4357; 0.9986 0.5019 0.6910; 0.1527 0.7508 0.6719; 0.0186 0.6542 0.9463; 0.1531 0.8923 0.9433; 0.3340 0.9950 0.2020; 0.5021 0.2551 0.1860; 0.3328 0.1793 0.4348; 0.4891 0.4286 0.4409; 0.3313 0.9847 0.7057; 0.5110 0.2478 0.6806; 0.3452 0.1857 0.9544; 0.4983 0.4146 0.9611; 0.3416 0.5140 0.1936; 0.5017 0.7360 0.2013; 0.3208 0.6634 0.4343; 0.5127 0.9103 0.4367; 0.3230 0.4987 0.6753; 0.5148 0.7503 0.6816; 0.3237 0.6672 0.9532; 0.5044 0.9007 0.9380; 0.6683 0.0044 0.2006; 0.8336 0.2640 0.1920; 0.6681 0.1724 0.4375; 0.8374 0.4188 0.4273; 0.6687 0.0033 0.6918; 0.8356 0.2517 0.6911; 0.6590 0.1919 0.9429; 0.8457 0.4240 0.9427; 0.6762 0.5038 0.1999; 0.8206 0.7457 0.2056; 0.6684 0.6634 0.4315; 0.8340 0.9173 0.4444; 0.6819 0.5050 0.6842; 0.8356 0.7504 0.6928; 0.6547 0.6546 0.9380; 0.8419 0.9236 0.9332"}}, "run_times": ["one phase's search with PET-MAD, and its r²SCAN+rVV10 relaxations in our DFT code, 2 runs (96 atoms): 197 to 294 s each on 4 vCPUs (AMD EPYC).", "one phase's r²SCAN+rVV10 relaxations in our DFT code as a clamped film, with starts and steps from PET-MAD (96 atoms): 178 s on 8 vCPUs (Intel Xeon).", "one route's r²SCAN+rVV10 relaxations and elastic bands in our DFT code, with starts and steps from PET-MAD (96 atoms): 964 s on 8 vCPUs (AMD EPYC 9755).", "r²SCAN+rVV10 single points in our DFT code, with a search for lower electronic states and Bader charges (96 atoms): 316 s on 8 vCPUs (AMD EPYC 9755).", "the phases, bands and saddle relaxed again in r²SCAN, in our DFT code, with steps from PET-MAD (96 atoms): 610 s on 8 vCPUs (AMD EPYC 9755).", "r²SCAN single points in our DFT code, with a search for lower electronic states (96 atoms): 70 s on 8 vCPUs (AMD EPYC 9755).", "the phases, bands and saddle relaxed again in PBEsol, in our DFT code, with steps from PET-MAD (96 atoms): 302 s on 8 vCPUs (AMD EPYC 9755).", "PBEsol single points in our DFT code, with a search for lower electronic states (96 atoms): 55 s on 8 vCPUs (AMD EPYC 9755).", "the phases, bands and saddle relaxed again in LDA, in our DFT code, with steps from PET-MAD (96 atoms): 378 s on 8 vCPUs (AMD EPYC 9755).", "LDA single points in our DFT code, with a search for lower electronic states (96 atoms): 55 s on 8 vCPUs (AMD EPYC 9755).", "HSE06 single points in our DFT code, with a search for lower electronic states (96 atoms): 25 s on one H100."]}